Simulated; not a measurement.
{"title": "On ScF₃(100) at its sixfold site, AlCl(CH₃)₂ hands one CH₃ to one Sc atom, and leaves with one of the surface's halogen atoms", "sort": "barrier of a ligand exchange", "process": "A model of a step in thermal atomic layer etching. Materials and reagents are varied systematically, so this pair needn't be a known or workable etch.", "equation": "F* + AlCl(CH₃)₂ → CH₃* + AlFCl(CH₃)", "notation": "A star marks what is bound to the surface. Each gas is the one written molecule, though some would condense or form dimers, as those of Al and Ga do strongly.", "surface": "ScF₃(100) at its sixfold site. The reacting atom is one of the top Sc atoms, chosen for its bonds to F. It starts with 6 F as neighbours, of which 1 F is terminal. Only paths that hand the ligand to that atom were searched.", "series": [{"series": "On fluorides and fluorinated surfaces, AlCl(CH₃)₂ hands one CH₃ to a metal atom, and leaves with one of the surface's halogen atoms", "what_changes": "the surface", "here": "ScF₃(100) at its sixfold site"}, {"series": "On ScF₃(100) at its sixfold site, a reagent hands one CH₃ to one Sc atom, and leaves with one of the surface's halogen atoms", "what_changes": "the reagent", "here": "AlCl(CH₃)₂"}], "method": {"slab": "The slab was cut from the crystal, at r²SCAN+rVV10's lattice, as a stoichiometric and nonpolar one whose ending the learned potential PET-MAD chose. Both its sides were relaxed in r²SCAN+rVV10 before its lowest atoms were held. For this record DFT relaxed all but the 35 held atoms of the slab's 120 (Sc₃₀F₉₀), in a periodic cell of 12.72 by 12.72 Å at 90° (1.62 nm²) that is 27.5 Å high.", "dft": "Plane-wave PAW DFT, with a cutoff of 570 eV (around which the plane waves fade out), the Γ point alone, Gaussian smearing of 0.02 eV and a dipole correction. Each gas is one molecule in a box, at the same cutoff. Structures were converged on r²SCAN+rVV10's own forces, to 0.03 eV/Å unless a doubt says otherwise, by our optimiser, in which a learned potential only chooses the next point. Each energy is then a single point with a search for lower electronic states, magnetic ones included. The values in HSE06-D3(BJ), rev-vdW-DF2, RPBE and ωB97M-V are such single points on r²SCAN+rVV10's structures, and not those methods' own minima or saddles. RPBE has no dispersion term, so can put a state that dispersion binds, as it does a large adsorbed molecule, far too high.", "search": "Paths were searched with the potential PET-MAD (PET-MAD-S 1.6, learned from r²SCAN without spin), with D3(BJ) added. From 30 choices of reacting atoms it relaxed 224 poses with the bonds half made, tried to climb from 44 of them to saddles, and drove the bonds from 52 other starts, and found 30 paths, repeats included. The choices were of these sorts: Al goes to a terminal F of the same Sc atom; Al goes to a bridging F of the same Sc atom; Al goes to a bridging F that isn't bonded to that Sc atom. 3 of the lowest paths were then tried in DFT. The record gives one that runs downhill from the gas if there is one, and otherwise the lowest, preferring those without side reactions. Each saddle has a negative curvature in DFT, and was followed down on both sides. A lower path, or another reaction altogether, may exist. Any barrier between the gas and the path's start wasn't searched for in DFT. Where a path's products lie above its saddle, it was ranked mostly by their energy in the potential. The potential also searched for deeper bound states, from about 30 starts in which the ligand had already passed.", "zero_point_terms": "They are harmonic, from the vibrations of 17 atoms at and around the reacting bonds, with all the others held.", "warnings": "The optimiser's points go through the program's interface for dynamics, which can warn of a trajectory's energy whenever the search jumps to an unrelated structure. A real change of electronic state at a given structure shows against its single point, and is then listed as a doubt."}, "known_errors": ["This sort missed our check against the temperatures at which chlorosilanes begin to exchange Cl for F on fluoride powders, which tests only an order. Over 14 cases, the path's highest point over the free reagent in r²SCAN+rVV10 put 16 of 22 like pairs (73%) in the measured order, where the mark was 75% and chance gives 50%. No other reagent or sort of surface was tested. Si(CH₃)₄, which doesn't react, lay above SiCl₄ on 5 of the 5 fluorides that have both values, where the mark was 5 of 6. No single step's measured barrier was found.", "A search with twice the effort and another seed led DFT to a highest saddle or a product over 0.1 eV lower in 8 of 28 repeated cases (by up to 1.19 eV), and to another sort of outcome in 3. On bare oxides alone, it found a lower one in 4 of 7. A finer k-mesh changed 14 cases' energies by 0.003 eV on average (0.4% of their mean size), and by at most 0.01.", "Molecules and crystals passed our check of the changes between like cases, against measured or tabulated enthalpies, which include the vibrations that these energies lack. r²SCAN+rVV10's mean errors, with their shares of the enthalpies' mean size, were 0.17 eV (5%) for 19 sublimations of halides, 0.10 eV (9%) for 13 gaseous dimers and adducts, 0.31 eV (33%) for 9 gas reactions that each exchange two to four F for Cl (half of it from InF₃ alone) and 0.33 eV (35%) for 4 reactions that form gaseous acetylacetonates. In the first two groups its values mostly lie above the enthalpies. On r²SCAN+rVV10's structures the four shares were 4, 8, 50 and 52% in HSE06-D3(BJ); 11, 10, 39 and 46% in rev-vdW-DF2; 43, 42, 41 and 53% in RPBE; 4, 5, 35 and 24% in ωB97M-V.", "Energies are electronic ones, extrapolated to no smearing, with no zero-point, thermal or entropy terms and no spin–orbit coupling. They hold for this slab and coverage, and the slab's size wasn't varied for this case."], "doubts": ["Some of these results are doubtful; see the notes after them."], "reacting_bonds": {"site_and_mechanism": "Al goes to a terminal F of the same Sc atom", "bonds_to_form": ["C127–Sc30", "Al121–F115"], "bonds_to_break": ["Al121–C127"], "bonds_free_to_break_or_stay": ["F115–Sc30"]}, "outcome": "Two saddles were found on the path. This path's largest rise is from intermediate 1 to the products apart. Off this path, a larger rise is the leaving molecule's desorption (with any later settling of the surface), after the exchange, from the most strongly bound state that a separate search found.", "values": [{"quantity": "barrier", "definition": "The energy of saddle 1 less that of the path's start. It's the path's largest rise from a minimum to a later saddle.", "eV": {"r²SCAN+rVV10": 0.65, "HSE06-D3(BJ)": 0.7, "rev-vdW-DF2": 0.62, "RPBE": 0.59, "ωB97M-V": 0.65}, "agreement": "The slab's 4 methods with dispersion span 0.08 eV, or 12% of r²SCAN+rVV10's value.", "zero_point_term_to_add_eV": {"r²SCAN+rVV10": -0.03}}, {"quantity": "saddle's energy from the gas", "definition": "The energy of saddle 1 less that of the reactants apart. It's negative where the saddle lies below the gas's level.", "eV": {"r²SCAN+rVV10": -1.7, "HSE06-D3(BJ)": -1.53, "rev-vdW-DF2": -1.3, "RPBE": -0.29, "ωB97M-V": -1.67}, "agreement": "The slab's 4 methods with dispersion agree on the sign, and span 0.40 eV, or 24% of r²SCAN+rVV10's value. RPBE, without dispersion, has the same sign as r²SCAN+rVV10.", "zero_point_term_to_add_eV": {"r²SCAN+rVV10": 0.07}}, {"quantity": "reverse barrier", "definition": "The energy of saddle 1 less that of intermediate 1. It's the largest such rise on the way back from the path's end. Each method takes its own largest such value, among the sound states that it calculated, so in RPBE it's from the path's end to saddle 1.", "eV": {"r²SCAN+rVV10": 0.69, "HSE06-D3(BJ)": 0.63, "rev-vdW-DF2": 0.54, "RPBE": 0.39, "ωB97M-V": 0.69}, "agreement": "The slab's 4 methods with dispersion span 0.15 eV, or 22% of r²SCAN+rVV10's value.", "zero_point_term_to_add_eV": {"r²SCAN+rVV10": -0.02}}, {"quantity": "largest rise", "definition": "Each method's own largest rise from one state to a later one, between the reactants and the products, among the path's states that it calculated. In r²SCAN+rVV10 it's from intermediate 1 to the products apart.", "eV": {"r²SCAN+rVV10": 3.09, "HSE06-D3(BJ)": 2.9, "rev-vdW-DF2": 2.62, "RPBE": 1.6, "ωB97M-V": 3.02}, "agreement": "The slab's 4 methods with dispersion span 0.47 eV, or 15% of r²SCAN+rVV10's value.", "zero_point_term_to_add_eV": {"r²SCAN+rVV10": -0.11}}, {"quantity": "adsorption energy", "definition": "The energy of intermediate 1 less that of the reactants apart. It's negative where the gas binds. That state is a chemically bound adduct, with Al121–F115 formed. Only places near the reacting sites were searched.", "eV": {"r²SCAN+rVV10": -2.39, "HSE06-D3(BJ)": -2.16, "rev-vdW-DF2": -1.84, "RPBE": -0.57, "ωB97M-V": -2.36}, "agreement": "The slab's 4 methods with dispersion agree on the sign, and span 0.55 eV, or 23% of r²SCAN+rVV10's value. RPBE, without dispersion, has the same sign as r²SCAN+rVV10.", "zero_point_term_to_add_eV": {"r²SCAN+rVV10": 0.08}}, {"quantity": "reaction energy", "definition": "The energy of the products apart less that of the reactants apart. It's negative where the step releases energy. The surface after was relaxed from this path's end, and may not be in its lowest form.", "eV": {"r²SCAN+rVV10": 0.7, "HSE06-D3(BJ)": 0.67, "rev-vdW-DF2": 0.7, "RPBE": 0.73, "ωB97M-V": 0.66}, "agreement": "The slab's 4 methods with dispersion agree on the sign, and span 0.04 eV, or 6% of r²SCAN+rVV10's value. RPBE, without dispersion, has the same sign as r²SCAN+rVV10.", "zero_point_term_to_add_eV": {"r²SCAN+rVV10": -0.03}}, {"quantity": "reaction energy before anything leaves", "definition": "The energy of the path's end less that of the reactants apart.", "eV": {"r²SCAN+rVV10": -2.19, "HSE06-D3(BJ)": -2.06, "rev-vdW-DF2": -1.72, "RPBE": -0.68, "ωB97M-V": -2.23}, "agreement": "The slab's 4 methods with dispersion agree on the sign, and span 0.51 eV, or 23% of r²SCAN+rVV10's value. RPBE, without dispersion, has the same sign as r²SCAN+rVV10.", "zero_point_term_to_add_eV": {"r²SCAN+rVV10": 0.03}}, {"quantity": "desorption energy of what leaves", "definition": "The energy of the products apart less that of the path's end. It includes the surface's relaxation afterwards, and no barrier to it was searched for.", "eV": {"r²SCAN+rVV10": 2.89, "HSE06-D3(BJ)": 2.73, "rev-vdW-DF2": 2.42, "RPBE": 1.41, "ωB97M-V": 2.89}, "agreement": "The slab's 4 methods with dispersion agree on the sign, and span 0.47 eV, or 16% of r²SCAN+rVV10's value. RPBE, without dispersion, has the same sign as r²SCAN+rVV10.", "zero_point_term_to_add_eV": {"r²SCAN+rVV10": -0.07}}, {"quantity": "energy of the deepest bound state that a separate search found", "definition": "From the reactants apart. The potential proposed it, and DFT relaxed it. The way into it wasn't calculated. In it the exchange is done, and the molecule that is to leave is still adsorbed. It has the bonds Sc21–Cl122 2.50, Sc24–F112 2.04, Sc30–C127 2.17, F111–Al121 1.84, F112–Al121 1.84, F115–Al121 1.82, Al121–Cl122 2.42 and Al121–C123 1.92 Å.", "eV": {"r²SCAN+rVV10": -2.69, "HSE06-D3(BJ)": -2.46, "rev-vdW-DF2": -2.09, "RPBE": -0.92, "ωB97M-V": -2.73}, "agreement": "The slab's 4 methods with dispersion agree on the sign, and span 0.64 eV, or 24% of r²SCAN+rVV10's value. RPBE, without dispersion, has the same sign as r²SCAN+rVV10."}, {"quantity": "rise from that state", "definition": "The energy of the leaving gas and the surface after the step, less that state's. It is the leaving molecule's desorption (with any later settling of the surface), after the exchange, from the most strongly bound state that a separate search found. It matters only if the molecule reaches that state. The other values count from the path's own states.", "eV": {"r²SCAN+rVV10": 3.38, "HSE06-D3(BJ)": 3.14, "rev-vdW-DF2": 2.8, "RPBE": 1.65, "ωB97M-V": 3.38}, "agreement": "The slab's 4 methods with dispersion span 0.58 eV, or 17% of r²SCAN+rVV10's value."}], "rate_constants": {"about": "log₁₀ of rates in s⁻¹ over one saddle at one site, by harmonic transition-state theory. Each takes its method's energies, and r²SCAN+rVV10's quantum vibrations of the atoms that the zero-point terms cover, with those under 50 cm⁻¹ raised to that. The spread is that of the methods with dispersion. It isn't the whole error, since tunnelling, other paths, anharmonic motion and the other atoms' entropy are left out. None is given where a barrier is too low for the theory, or from a molecule that the method binds by under 3kT. They haven't been checked against measurements, and aren't rates of growth or etching.", "tables": [{"of": "From the path's start over saddle 1. The molecule can desorb instead, so this doesn't rank gases by how readily they react. The products lie above this saddle, so the whole step can be far slower.", "rates": [{"celsius": 150, "log10_per_second": {"r²SCAN+rVV10": 4.9, "HSE06-D3(BJ)": 4.4, "rev-vdW-DF2": 5.4, "RPBE": 5.8, "ωB97M-V": 4.9}, "spread_in_decades": 1.0}, {"celsius": 250, "log10_per_second": {"r²SCAN+rVV10": 6.4, "HSE06-D3(BJ)": 6.0, "rev-vdW-DF2": 6.7, "RPBE": 7.1, "ωB97M-V": 6.4}, "spread_in_decades": 0.7}, {"celsius": 350, "log10_per_second": {"r²SCAN+rVV10": 7.4, "HSE06-D3(BJ)": 7.0, "rev-vdW-DF2": 7.7, "RPBE": 7.9, "ωB97M-V": 7.4}, "spread_in_decades": 0.7}]}, {"of": "Backwards from intermediate 1 over saddle 1. The molecule can desorb instead, so this doesn't rank gases by how readily they react. In RPBE another of the path's rises is larger, so there the step can be slower than this.", "rates": [{"celsius": 150, "log10_per_second": {"r²SCAN+rVV10": 5.0, "HSE06-D3(BJ)": 5.7, "rev-vdW-DF2": 6.8, "RPBE": 9.9, "ωB97M-V": 5.0}, "spread_in_decades": 1.8}, {"celsius": 250, "log10_per_second": {"r²SCAN+rVV10": 6.6, "HSE06-D3(BJ)": 7.2, "rev-vdW-DF2": 8.0, "RPBE": 10.5, "ωB97M-V": 6.6}, "spread_in_decades": 1.4}, {"celsius": 350, "log10_per_second": {"r²SCAN+rVV10": 7.7, "HSE06-D3(BJ)": 8.2, "rev-vdW-DF2": 8.9, "RPBE": 11.0, "ωB97M-V": 7.7}, "spread_in_decades": 1.2}]}]}, "notes": ["The lowest adsorbed complex that was found, at -2.38 eV in r²SCAN+rVV10, is another form of intermediate 1, so no value counts from it.", "The bond Al121–F115 is already made at the path's start, so the reagent is chemically bound there, and any barrier to that bond's forming is unknown."], "states": {"about": "All of these are r²SCAN+rVV10's, unless a key names another method. An atom's number is its place in the cell, and a bonded neighbour is any atom within about 1.3 times the sum of the covalent radii, which at a saddle can be a mere contact. Energies count from the surface before the step, with any arriving gas far away. An imaginary wavenumber is from DFT's curvature along a direction that the optimiser's model gave, so its size is a lower limit. Stiff vibrations are the harmonic ones above 1300 cm⁻¹, of the atoms around the reacting bonds alone. A slab's gap and edges are those of the whole thin slab at its k-points, surface states and underside included, so they aren't the material's own. Where a molecule has no bound empty level, its LUMO is a state of its box. The dipole is the whole cell's, and is positive where its positive end is on top. A bond is called parted once it's over a fifth longer than at first, so its atoms can still be bonded neighbours.", "in_order": [{"state": "the surface before the step", "is": "a minimum", "lengths_Å": {"F115–Sc30": 1.83}, "bonded_neighbours_Å": {"Sc30": "F115 1.83, F93 2.07, F106 2.07, F110 2.07, F92 2.07, F90 2.15", "F115": "Sc30 1.83"}, "bader_charges_e": {"Sc30": 2.25, "F115": -0.69}, "gap_eV": {"r²SCAN+rVV10": 5.96, "HSE06-D3(BJ)": 7.66}, "band_edges_from_the_vacuum_eV": {"r²SCAN+rVV10": {"highest_filled": -10.08, "lowest_empty": -4.12}, "HSE06-D3(BJ)": {"highest_filled": -11.18, "lowest_empty": -3.52}}, "dipole_e_Å": 0.01}, {"state": "the arriving gas", "is": "a molecule of AlC₂H₆Cl", "lengths_Å": {"Al121–C127": 1.94}, "bonded_neighbours_Å": {"Al121": "C127 1.94, C123 1.94, Cl122 2.11", "C127": "H128 1.09, H129 1.09, H130 1.09, Al121 1.94"}, "bader_charges_e": {"Al121": 2.36, "C127": -0.77}, "homo_lumo_gap_eV": {"r²SCAN+rVV10": 5.82, "HSE06-D3(BJ)": 6.49}}, {"state": "the path's start", "is": "a minimum", "energy_eV": -2.35, "lengths_Å": {"C127–Sc30": 3.95, "Al121–F115": 1.8, "Al121–C127": 1.99, "F115–Sc30": 2.02}, "bonded_neighbours_Å": {"Sc30": "F106 2.00, F90 2.00, F93 2.01, F115 2.02, F110 2.03, F92 2.05", "F115": "Al121 1.80, Sc30 2.02", "Al121": "F115 1.80, C123 1.93, C127 1.99, Cl122 2.28", "C127": "H130 1.09, H129 1.09, H128 1.10, Al121 1.99, Sc21 2.78"}, "bader_charges_e": {"Sc30": 2.29, "F115": -0.85, "Al121": 2.44, "C127": -0.72, "sum over the atoms from the gas": 0.16}, "gap_eV": {"r²SCAN+rVV10": 3.64, "HSE06-D3(BJ)": 4.92}, "dipole_e_Å": 0.37, "other_bonds_since_the_reactants": "Sc21–C127 and Sc27–Cl122 formed"}, {"state": "saddle 1", "is": "a saddle", "energy_eV": -1.7, "lengths_Å": {"C127–Sc30": 2.75, "Al121–F115": 1.79, "Al121–C127": 1.99, "F115–Sc30": 2.26}, "angles_deg": {"Al121–C127–Sc30": 83, "F115–Sc30–C127": 69, "C127–Al121–F115": 98, "Sc30–F115–Al121": 104}, "imaginary_wavenumber_per_cm": 45, "bonded_neighbours_Å": {"Sc30": "F106 1.99, F90 2.02, F110 2.05, F92 2.05, F93 2.10, F115 2.26, C127 2.75", "F115": "Al121 1.79, Sc30 2.26, Sc29 2.66", "Al121": "F115 1.79, C123 1.93, C127 1.99, Cl122 2.26", "C127": "H129 1.09, H128 1.10, H130 1.10, Al121 1.99, Sc30 2.75"}, "bader_charges_e": {"Sc30": 2.27, "F115": -0.89, "Al121": 2.44, "C127": -0.79}, "gap_eV": {"r²SCAN+rVV10": 3.78, "HSE06-D3(BJ)": 5.08}, "dipole_e_Å": 0.44, "other_bonds_since_the_reactants": "Sc27–Cl122 and Sc29–F115 formed"}, {"state": "intermediate 1", "is": "a minimum", "energy_eV": -2.39, "lengths_Å": {"C127–Sc30": 2.45, "Al121–F115": 1.84, "Al121–C127": 2.07, "F115–Sc30": 3.84}, "bonded_neighbours_Å": {"Sc30": "F106 1.98, F110 1.99, F90 2.00, F93 2.06, F92 2.08, H129 2.23, H128 2.25, C127 2.45", "F115": "Al121 1.84, Sc29 2.02", "Al121": "F115 1.84, F113 1.85, C123 1.94, C127 2.07, Cl122 2.55", "C127": "H130 1.10, H129 1.10, H128 1.11, Al121 2.07, Sc30 2.45"}, "bader_charges_e": {"Sc30": 2.25, "F115": -0.84, "Al121": 2.48, "C127": -0.7}, "gap_eV": {"r²SCAN+rVV10": 3.45, "HSE06-D3(BJ)": 4.72}, "dipole_e_Å": 0.36, "other_bonds_since_the_reactants": "Sc27–Cl122, Sc29–F115, Sc30–H128, Sc30–H129 and F113–Al121 formed, and Al121–Cl122 parted"}, {"state": "saddle 2", "is": "a saddle", "energy_eV": -2.05, "lengths_Å": {"C127–Sc30": 2.23, "Al121–F115": 1.76, "Al121–C127": 2.76, "F115–Sc30": 3.63}, "angles_deg": {"Al121–C127–Sc30": 105, "F115–Sc30–C127": 52, "C127–Al121–F115": 75, "Sc30–F115–Al121": 88}, "imaginary_wavenumber_per_cm": 128, "bonded_neighbours_Å": {"Sc30": "F106 2.02, F110 2.03, F93 2.09, F92 2.09, F90 2.12, C127 2.23", "F115": "Al121 1.76, Sc29 2.08", "Al121": "F115 1.76, F113 1.81, C123 1.93, Cl122 2.28", "C127": "H130 1.10, H128 1.10, H129 1.11, Sc30 2.23"}, "bader_charges_e": {"Sc30": 2.21, "F115": -0.86, "Al121": 2.5, "C127": -0.56}, "gap_eV": {"r²SCAN+rVV10": 3.28, "HSE06-D3(BJ)": 4.55}, "dipole_e_Å": 0.51, "other_bonds_since_the_reactants": "Sc27–Cl122, Sc29–F115 and F113–Al121 formed"}, {"state": "the path's end", "is": "a minimum", "energy_eV": -2.19, "lengths_Å": {"C127–Sc30": 2.19, "Al121–F115": 1.74, "Al121–C127": 3.67, "F115–Sc30": 3.71}, "bonded_neighbours_Å": {"Sc30": "F106 2.04, F110 2.05, F92 2.08, F93 2.08, F90 2.16, C127 2.19", "F115": "Al121 1.74, Sc29 2.15", "Al121": "F115 1.74, F113 1.76, C123 1.91, Cl122 2.22", "C127": "H130 1.10, H128 1.10, H129 1.10, Sc30 2.19"}, "bader_charges_e": {"Sc30": 2.17, "F115": -0.87, "Al121": 2.5, "C127": -0.51}, "gap_eV": {"r²SCAN+rVV10": 2.65, "HSE06-D3(BJ)": 3.95}, "dipole_e_Å": 0.49, "other_bonds_since_the_reactants": "Sc27–Cl122, Sc29–F115 and F113–Al121 formed"}, {"state": "the surface after the step", "is": "a minimum", "lengths_Å": {"C127–Sc30": 2.17}, "stiff_vibrations_per_cm": [1421, 1423, 2978, 3054, 3062], "bonded_neighbours_Å": {"Sc30": "F93 2.07, F106 2.07, F110 2.07, F92 2.07, F90 2.22, C127 2.17", "C127": "H130 1.10, H128 1.10, H129 1.10, Sc30 2.17"}, "bader_charges_e": {"Sc30": 2.16, "C127": -0.5}, "gap_eV": {"r²SCAN+rVV10": 2.53, "HSE06-D3(BJ)": 3.81}, "band_edges_from_the_vacuum_eV": {"r²SCAN+rVV10": {"highest_filled": -6.5, "lowest_empty": -3.98}, "HSE06-D3(BJ)": {"highest_filled": -7.18, "lowest_empty": -3.37}}, "dipole_e_Å": 0.14}, {"state": "the leaving gas", "is": "a molecule of AlCH₃ClF", "lengths_Å": {"Al121–F115": 1.64}, "stiff_vibrations_per_cm": [1444, 1445, 3028, 3101, 3123], "bonded_neighbours_Å": {"F115": "Al121 1.64", "Al121": "F115 1.64, C123 1.92, Cl122 2.09"}, "bader_charges_e": {"F115": -0.89, "Al121": 2.44}, "homo_lumo_gap_eV": {"r²SCAN+rVV10": 6.89, "HSE06-D3(BJ)": 7.41}}]}, "structures": {"about": "Positions in Å of the reacting groups and the atoms that hold them, with the vacuum along +z. The minima and saddles are r²SCAN+rVV10's. The slab is periodic in its plane, so two bonded atoms may be printed a cell apart.", "the path's start": "Sc21 -1.22 -3.81 15.97; Sc27 3.78 -1.30 16.03; Sc29 1.27 3.83 15.91; Sc30 0.00 0.04 16.17; F90 -0.18 0.27 14.19; F92 -1.94 0.65 16.39; F93 -0.63 -1.85 15.90; F106 1.87 -0.57 15.83; F110 0.62 1.96 16.33; F113 5.02 2.68 18.19; F115 0.28 -0.31 18.14; Al121 0.87 -1.64 19.19; Cl122 3.04 -1.62 18.49; C123 0.87 -1.10 21.04; H124 -0.15 -0.97 21.42; H125 1.34 -1.85 21.68; H126 1.41 -0.17 21.19; C127 -0.21 -3.15 18.48; H128 -1.20 -2.74 18.25; H129 0.36 -3.50 17.62; H130 -0.32 -4.00 19.16", "saddle 1": "Sc21 -1.26 -3.74 15.88; Sc27 3.80 -1.30 16.02; Sc29 1.22 3.69 15.84; Sc30 0.04 0.14 16.14; F90 -0.24 -0.29 14.19; F92 -1.91 0.71 16.42; F93 -0.67 -1.84 16.23; F106 1.86 -0.63 15.90; F110 0.31 1.96 15.25; F113 4.72 2.44 18.12; F115 1.25 1.55 17.41; Al121 1.65 0.58 18.86; Cl122 3.46 -0.73 18.51; C123 2.00 1.75 20.36; H124 1.16 2.42 20.56; H125 2.20 1.20 21.27; H126 2.88 2.37 20.15; C127 0.13 -0.70 18.76; H128 -0.88 -0.42 18.42; H129 0.36 -1.69 18.39; H130 -0.02 -0.82 19.84", "saddle 2": "Sc21 -1.25 -3.76 15.91; Sc27 3.79 -1.26 15.99; Sc29 1.31 3.75 15.93; Sc30 0.01 0.05 16.25; F90 -0.24 -0.29 14.17; F92 -1.99 0.64 16.25; F93 -0.63 -1.93 16.44; F106 1.88 -0.61 15.86; F110 0.55 1.89 15.60; F113 4.24 2.29 17.95; F115 1.80 2.84 17.73; Al121 2.71 1.66 18.67; Cl122 3.44 -0.49 18.44; C123 2.62 2.07 20.55; H124 1.85 2.82 20.76; H125 2.41 1.20 21.17; H126 3.57 2.48 20.90; C127 0.20 0.55 18.41; H128 -0.52 1.38 18.51; H129 -0.36 -0.37 18.65; H130 0.83 0.63 19.30", "the path's end": "Sc21 -1.26 -3.79 15.90; Sc27 3.77 -1.23 16.03; Sc29 1.33 3.71 15.97; Sc30 -0.05 0.00 16.26; F90 -0.20 -0.36 14.14; F92 -2.02 0.63 16.00; F93 -0.65 -1.98 16.43; F106 1.86 -0.65 16.00; F110 0.60 1.85 15.68; F113 4.52 2.53 18.03; F115 1.94 2.74 17.79; Al121 3.08 1.94 18.84; Cl122 3.42 -0.24 18.54; C123 2.85 2.43 20.68; H124 2.82 3.52 20.79; H125 1.92 2.03 21.08; H126 3.66 2.06 21.31; C127 -0.24 0.43 18.40; H128 -0.39 1.50 18.61; H129 -1.12 -0.10 18.77; H130 0.60 0.08 19.02", "the deeper bound state": "Sc21 -1.26 -3.83 15.97; Sc24 -5.05 -2.61 16.16; Sc25 -6.33 -6.34 15.93; Sc30 0.02 -0.02 16.42; F90 0.04 -0.03 14.22; F92 -1.95 0.66 16.19; F93 -0.62 -1.95 16.23; F106 2.01 -0.65 16.30; F110 0.62 1.97 16.22; F111 -3.17 -6.69 17.85; F112 -4.67 -3.63 17.88; F115 -5.52 -5.96 17.76; Al121 -4.05 -5.23 18.54; Cl122 -1.88 -4.17 18.37; C123 -4.27 -5.34 20.45; H124 -4.14 -4.36 20.92; H125 -5.26 -5.70 20.73; H126 -3.53 -6.01 20.90; C127 -0.12 0.09 18.58; H128 -0.89 -0.61 18.95; H129 0.81 -0.18 19.08; H130 -0.41 1.09 18.93"}, "notes_on_the_results": {"doubts": ["In intermediate 1 a ligand has all but passed to another Sc atom, so the adsorption energy includes most of its transfer."]}, "run_times": ["search for a molecule's low forms with the learned potential OrbMol-v2, 2 runs (7 to 10 atoms): 16 to 21 s each on 8 vCPUs (AMD EPYC).", "search for the step's paths with the learned potential PET-MAD and D3(BJ) (130 atoms): 18,374 s on 16 vCPUs (AMD EPYC).", "r²SCAN+rVV10 relaxation, with the learned potential PET-MAD choosing the steps, 10 runs (120 to 130 atoms): 54 to 423 s each on 16 vCPUs (AMD EPYC, AMD EPYC 9755, Intel Xeon, Intel Xeon 6975P-C, Intel Xeon Platinum 8375C, Intel Xeon Platinum 8488C).", "r²SCAN+rVV10 single point, with a search for lower electronic states, 15 runs (120 to 130 atoms): 88 to 375 s each on 16 vCPUs (AMD EPYC, AMD EPYC 9755, Intel Xeon, Intel Xeon 6975P-C, Intel Xeon Platinum 8259CL, Intel Xeon Platinum 8488C).", "r²SCAN+rVV10 relaxation of a molecule in the DFT code, with the learned potential PET-MAD choosing the steps, 3 runs (7 to 10 atoms): 19 to 35 s each on 8 vCPUs (AMD EPYC, AMD EPYC 9755).", "r²SCAN+rVV10 single point of a molecule in the DFT code, with a search for lower electronic states, 5 runs (7 to 10 atoms): 25 to 54 s each on 8 vCPUs (AMD EPYC, AMD EPYC 9755).", "r²SCAN+rVV10 search for saddles and their ends in the DFT code, with the learned potential PET-MAD choosing the steps (130 atoms): 2,236 s on 16 vCPUs (AMD EPYC).", "rev-vdW-DF2 single point of a molecule in the DFT code, with a search for lower electronic states, 4 runs (7 to 10 atoms): 18 to 37 s each on 8 vCPUs (AMD EPYC, AMD EPYC 9755).", "RPBE single point of a molecule in the DFT code, with a search for lower electronic states, 4 runs (7 to 10 atoms): 11 to 24 s each on 8 vCPUs (AMD EPYC, AMD EPYC 9755).", "HSE06-D3(BJ) single point of a molecule in the DFT code, with a search for lower electronic states, 4 runs (7 to 10 atoms): 32 to 42 s each on 8 vCPUs (AMD EPYC, AMD EPYC 9755).", "ωB97M-V single point of a molecule in the DFT code, with a search for lower electronic states, 2 runs (7 to 10 atoms): 50 to 100 s each on 8 vCPUs (AMD EPYC, AMD EPYC 9755).", "rev-vdW-DF2 single point, with a search for lower electronic states, 5 runs (120 to 130 atoms): 55 to 224 s each on 16 vCPUs (AMD EPYC, Intel Xeon, Intel Xeon Platinum 8488C).", "RPBE single point, with a search for lower electronic states, 5 runs (120 to 130 atoms): 38 to 145 s each on 16 vCPUs (AMD EPYC, Intel Xeon).", "HSE06-D3(BJ) single point, with a search for lower electronic states, 2 runs (120 to 123 atoms): 437 to 439 s each on 16 vCPUs (AMD EPYC).", "ωB97M-V single point, with a search for lower electronic states (120 atoms): 2,180 s on 16 vCPUs (Intel Xeon).", "rev-vdW-DF2 single points on 6 structures in the DFT code, with a search for lower electronic states (130 atoms): 570 s on 16 vCPUs (Intel Xeon).", "RPBE single points on 6 structures in the DFT code, with a search for lower electronic states (130 atoms): 397 s on 16 vCPUs (Intel Xeon).", "HSE06-D3(BJ) single points on 6 structures in the DFT code, with a search for lower electronic states (130 atoms): 125 s on one H100.", "ωB97M-V single points on 6 structures in the DFT code, with a search for lower electronic states (130 atoms): 306 s on one H100.", "r²SCAN+rVV10 force constants by finite differences in the DFT code, 8 runs (120 to 130 atoms): 751 to 3,083 s each on 16 vCPUs (AMD EPYC, Intel Xeon).", "r²SCAN+rVV10 force constants by finite differences in the DFT code, 2 runs (7 to 10 atoms): 241 to 294 s each on 8 vCPUs (AMD EPYC, AMD EPYC 9755).", "HSE06-D3(BJ) single point, with a search for lower electronic states, 3 runs (120 to 130 atoms): 20 to 24 s each on one H100.", "ωB97M-V single point, with a search for lower electronic states, 2 runs (130 atoms): 47 to 71 s each on one H100.", "search for bound states with the learned potential PET-MAD and D3(BJ) (130 atoms): 367 s on 16 vCPUs (Intel Xeon).", "ωB97M-V single point, with a search for lower electronic states (120 atoms): 54 s on one H200.", "search for low forms with the learned potential PET-MAD and D3(BJ) (123 atoms): 1,782 s on 16 vCPUs (AMD EPYC).", "a run of the DFT code that needed more memory (123 atoms): 796 s on 16 vCPUs (AMD EPYC).", "ωB97M-V single point, with a search for lower electronic states (123 atoms): 1,868 s on 32 vCPUs (Intel Xeon).", "r²SCAN+rVV10 relaxation of a molecule in the DFT code, with the learned potential OrbMol-v2 choosing the steps, 2 runs (7 to 10 atoms): 19 to 20 s each on 16 vCPUs (AMD EPYC).", "a run of the DFT code that needed more memory, 2 runs (7 to 10 atoms): 33 to 47 s each on 8 vCPUs (AMD EPYC).", "ωB97M-V single point of a molecule in the DFT code, with a search for lower electronic states, 2 runs (7 to 10 atoms): 16 to 17 s each on one H200."]}